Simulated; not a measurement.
{"material": "amorphous SiO₂/largely crystalline HfO₂ with an oxide layer of 50% Ba and 50% Nd", "family": "dipole layers between amorphous silica and largely crystalline hafnia", "design": {"dopant": "Ba", "codopant": "Nd", "share": 50}, "added_cations_1e14_per_cm2": {"Ba": 3.63, "Nd": 3.63}, "method": "Learned potentials made this structure. NEP89 quenched the two films, and PET-MAD relaxed them, and then, with every mass set to 25 u, melted the middle of the stack at 5000 K, held it at 3200 K for 4.5 ps, cooled it to 1400 K in 9 ps and then to 100 K, and relaxed it. r²SCAN in our DFT code at 500 eV (PAW, Γ point, dipole correction) then relaxed it for up to 12 steps, towards 0.12 eV/Å. Atoms tagged 0 stayed where the potentials put them, and those tagged 2 moved as one body. The undoped stacks' and crystalline oxides' values were calculated beforehand in our DFT code, with the same PAW files. A threshold shift is the vacuum step of a blank, which is the same stack with a layer of HfO₂, less this stack's. The learned potential is poor for open 4f shells, so it melted La in place of Nd, and only the DFT relaxation tells the two apart. There Nd is trivalent, with its 4f electrons held in the core, so their levels are left out of the gap.", "check_against_measurements": "This method missed its check: for six elements, differences between mean shifts were 0.32 V off, where 0.25 was allowed and predicting no change gives 0.44. That supports a large change's direction, and not its size. The other quantities are unchecked. No measured shift was compared for Ba. No measured shift was compared for Nd.", "limits": "There is no silicon channel, gate metal or fixed charge, and the layer was put at the interface by hand. The potentials have no explicit long-range electrostatics. PET-MAD's energies favour large dipoles more than r²SCAN's do, so it probably exaggerates differences between layers. The slab's free faces can set its gap. The melt's height is fixed by an assumed volume for each oxide, which the added thickness mostly repeats.", "note": "This is one small glass. Its step scatters from glass to glass by 0.6 to 1.2 V, depending on the layer, so only the mean of many is a prediction. A state's shares are as our DFT code divides it among the atoms, and another division would give other shares.", "caution": "Some of these results are doubtful; see the notes after them.", "zero_of_the_shifts": "The blank only adds HfO₂ to HfO₂, which should shift nothing, yet its vacuum step lies 0.26 ± 0.05 V from that of the stack with no layer, for an unknown cause. So the zero of these shifts is unsure by about that much, and those from the blank were mostly more negative than the measured ones.", "threshold_shift_of_all_cells_V": {"mean": -1.04, "standard_error": 0.076, "cells": 128, "mean_from_the_stack_with_no_layer": -0.775}, "r2SCAN": {"vacuum_step_hafnia_less_silica_eV": -0.842, "slab_gap_eV": 3.857, "highest_filled_state_shares": {"O": 0.96, "Si": 0.02, "Hf": 0.0, "Ba": 0.01, "Nd": 0.01}, "lowest_empty_state_shares": {"O": 0.39, "Si": 0.0, "Hf": 0.6, "Ba": 0.0, "Nd": 0.0}, "threshold_shift_V": -0.453, "largest_force_left_eV_per_angstrom": 0.304, "dopants": {"Ba": {"effective_coordination_number": 6.3, "oxygen_bond_angstrom": 2.765, "share_of_its_oxygens_on_Si": 0.76, "share_of_its_oxygens_on_Hf": 0.36}, "Nd": {"effective_coordination_number": 5.83, "oxygen_bond_angstrom": 2.41, "share_of_its_oxygens_on_Si": 1.0, "share_of_its_oxygens_on_Hf": 0.15}}, "Si_O_Si_bridges": 36, "oxygens_on_one_Si": 25, "O_O_bonds": 0}, "structure_from_the_learned_potentials": {"cell_angstrom": [10.5, 10.5, 30.0], "elements": "O O Si O O O O Si O O O Si O O O Si O Si Si O O O O O O O Si O Si Si O O O Si O O Si O Si O Si O O O O Si O O Si O Si O O O O Si O O Si O O Si Si O O Si Si O Si Si O O O O Hf O O O O O O O O O Hf Hf O Hf Hf O O Hf O Hf O O O Hf O Hf Hf O O O O O O Hf Hf O O O Hf Hf O O Hf O Hf O O Hf O O O Hf O O O O Hf Hf O Hf O O O Hf O O O O Hf Hf O O Ba Ba O O Nd Ba O O Ba Nd O Nd Nd O O O", "tags": "100010011000011001001011001001101010111110011001111100111000010011110011221211122212221211122112112121212221221112121211222212211112221121112121111111111111111111", "positions_angstrom": [[6.395, 8.993, 10.144], [10.329, 9.98, 5.698], [3.38, 1.358, 6.402], [6.757, 5.049, 8.595], [6.429, 3.558, 13.535], [6.169, 8.656, 5.898], [4.841, 9.188, 8.081], [2.982, 5.028, 14.377], [9.552, 1.842, 13.844], [3.032, 5.545, 5.473], [8.821, 7.913, 5.774], [7.364, 7.682, 6.442], [7.902, 3.769, 6.626], [9.16, 4.897, 10.651], [3.407, 1.826, 10.509], [0.332, 0.782, 6.517], [10.494, 8.426, 7.807], [4.405, 2.031, 9.266], [10.331, 9.633, 8.896], [9.469, 2.91, 8.623], [4.841, 1.811, 12.413], [4.723, 3.605, 9.223], [5.439, 5.57, 10.92], [5.645, 0.961, 9.327], [10.488, 4.592, 6.918], [1.016, 7.548, 5.508], [10.051, 3.756, 9.939], [3.54, 8.05, 6.136], [9.413, 3.357, 7.062], [6.37, 2.462, 12.362], [4.498, 2.619, 19.491], [0.295, 0.471, 8.12], [0.154, 2.739, 11.021], [10.304, 8.426, 6.176], [3.078, 5.549, 12.797], [1.853, 0.997, 6.081], [9.085, 6.283, 11.581], [8.427, 7.368, 10.53], [3.717, 0.636, 11.836], [2.19, 1.057, 12.376], [3.012, 3.38, 19.346], [9.912, 2.078, 6.194], [6.963, 6.157, 6.138], [7.362, 1.178, 12.686], [0.906, 4.621, 9.417], [3.625, 4.202, 6.24], [1.872, 6.428, 7.639], [0.035, 6.818, 12.113], [7.775, 8.419, 9.52], [3.984, 9.94, 10.572], [5.971, 4.427, 9.948], [1.789, 5.775, 15.22], [3.558, 1.579, 8.008], [3.666, 2.724, 5.55], [1.931, 8.678, 13.838], [5.215, 9.889, 9.509], [2.531, 3.456, 14.145], [4.324, 0.111, 5.934], [2.386, 6.914, 6.155], [5.187, 4.408, 6.607], [7.48, 7.823, 8.041], [8.919, 6.896, 16.919], [4.714, 9.126, 6.479], [2.556, 3.998, 7.463], [9.772, 8.317, 16.772], [8.361, 0.753, 13.981], [3.529, 9.098, 14.242], [0.671, 9.481, 10.254], [6.7, 4.818, 6.984], [1.29, 4.928, 7.875], [9.101, 9.815, 13.623], [8.756, 9.714, 9.331], [6.432, 5.757, 24.462], [1.182, 8.511, 22.702], [4.913, 0.146, 19.824], [1.174, 5.784, 22.51], [1.974, 2.125, 19.413], [8.071, 4.652, 18.894], [8.399, 7.163, 18.475], [4.686, 8.513, 22.69], [4.685, 0.538, 22.505], [6.432, 0.507, 24.458], [6.456, 2.972, 17.088], [2.93, 5.759, 24.456], [9.935, 9.631, 22.999], [8.18, 1.794, 24.095], [2.775, 4.418, 20.639], [8.181, 7.043, 24.092], [1.153, 0.609, 20.364], [7.44, 2.149, 19.488], [9.836, 4.632, 20.914], [4.682, 1.796, 24.089], [4.681, 3.262, 22.7], [2.642, 8.371, 18.991], [6.357, 4.714, 20.879], [9.932, 8.196, 24.527], [0.918, 7.138, 18.709], [9.839, 8.625, 18.961], [6.43, 8.199, 24.514], [4.928, 6.426, 20.487], [4.682, 7.048, 24.084], [9.933, 9.829, 20.822], [6.43, 2.948, 24.523], [6.504, 10.16, 20.841], [1.178, 3.259, 22.699], [9.929, 5.754, 24.462], [8.188, 8.508, 22.702], [1.676, 5.702, 17.248], [9.927, 4.378, 22.992], [9.929, 2.946, 24.52], [4.611, 8.745, 19.175], [9.217, 2.409, 17.41], [8.123, 6.089, 20.391], [2.928, 4.379, 22.992], [5.734, 0.436, 18.055], [2.935, 8.198, 24.513], [6.145, 3.804, 18.908], [9.935, 0.506, 24.471], [7.513, 1.238, 17.394], [6.608, 7.346, 20.676], [2.929, 2.948, 24.519], [2.935, 9.631, 22.988], [8.188, 0.532, 22.514], [4.683, 5.783, 22.506], [9.844, 7.218, 20.587], [1.18, 1.795, 24.091], [2.936, 0.507, 24.456], [2.923, 4.15, 17.891], [8.177, 6.096, 12.896], [7.748, 6.68, 15.853], [8.289, 0.622, 20.445], [6.432, 4.38, 22.994], [8.178, 3.255, 22.699], [1.179, 7.045, 24.091], [8.516, 10.226, 18.627], [1.101, 9.757, 18.819], [8.179, 5.782, 22.51], [0.97, 5.897, 20.409], [5.233, 5.588, 18.733], [2.959, 10.111, 20.656], [1.177, 0.536, 22.51], [2.843, 7.06, 20.483], [6.438, 9.631, 22.988], [9.623, 3.382, 19.083], [3.011, 7.205, 17.417], [4.047, 10.008, 12.983], [2.43, 7.692, 11.319], [8.556, 3.956, 15.192], [10.074, 5.764, 16.62], [7.549, 0.812, 15.402], [10.37, 7.836, 14.337], [5.42, 7.848, 16.694], [9.968, 1.86, 20.378], [3.748, 9.881, 15.623], [4.4, 2.018, 15.478], [5.748, 5.974, 13.237], [6.653, 3.208, 10.889], [0.023, 0.576, 11.974], [2.341, 3.461, 11.878], [4.442, 5.079, 15.046], [4.513, 7.789, 14.132], [0.655, 4.641, 18.799]]}, "structure_after_r2SCAN": {"cell_angstrom": [10.5, 10.5, 30.0], "elements": "O O Si O O O O Si O O O Si O O O Si O Si Si O O O O O O O Si O Si Si O O O Si O O Si O Si O Si O O O O Si O O Si O Si O O O O Si O O Si O O Si Si O O Si Si O Si Si O O O O Hf O O O O O O O O O Hf Hf O Hf Hf O O Hf O Hf O O O Hf O Hf Hf O O O O O O Hf Hf O O O Hf Hf O O Hf O Hf O O Hf O O O Hf O O O O Hf Hf O Hf O O O Hf O O O O Hf Hf O O Ba Ba O O Nd Ba O O Ba Nd O Nd Nd O O O", "tags": "100010011000011001001011001001101010111110011001111100111000010011110011221211122212221211122112112121212221221112121211222212211112221121112121111111111111111111", "positions_angstrom": [[6.432, 8.971, 10.143], [10.329, 9.98, 5.698], [3.38, 1.358, 6.402], [6.757, 5.049, 8.595], [6.738, 3.644, 13.267], [6.169, 8.656, 5.898], [4.841, 9.188, 8.081], [2.653, 5.065, 13.844], [9.644, 1.352, 13.797], [3.032, 5.545, 5.473], [8.821, 7.913, 5.774], [7.364, 7.682, 6.442], [7.902, 3.769, 6.626], [9.127, 4.774, 10.611], [3.531, 1.729, 10.466], [0.332, 0.782, 6.517], [10.494, 8.426, 7.807], [4.49, 2.011, 9.217], [10.331, 9.633, 8.896], [9.469, 2.91, 8.623], [4.999, 1.883, 12.356], [4.723, 3.605, 9.223], [5.582, 5.52, 10.979], [5.711, 0.928, 9.239], [10.488, 4.592, 6.918], [1.016, 7.548, 5.508], [10.052, 3.643, 9.946], [3.54, 8.05, 6.136], [9.413, 3.357, 7.062], [6.523, 2.482, 12.185], [3.93, 2.626, 18.794], [0.295, 0.471, 8.12], [0.142, 2.612, 11.016], [10.304, 8.426, 6.176], [2.932, 5.467, 12.284], [1.853, 0.997, 6.081], [9.186, 6.238, 11.367], [8.443, 7.274, 10.372], [3.873, 0.701, 11.879], [2.392, 1.244, 12.432], [2.458, 3.404, 18.651], [9.912, 2.078, 6.194], [6.963, 6.157, 6.138], [7.524, 1.198, 12.338], [0.928, 4.53, 9.418], [3.625, 4.202, 6.24], [1.872, 6.428, 7.639], [0.187, 6.726, 11.686], [7.799, 8.421, 9.493], [4.13, 9.92, 10.694], [6.014, 4.415, 9.932], [1.48, 5.977, 14.575], [3.558, 1.579, 8.008], [3.666, 2.724, 5.55], [1.695, 8.96, 13.19], [5.264, 9.876, 9.517], [1.923, 3.594, 13.713], [4.324, 0.111, 5.934], [2.386, 6.914, 6.155], [5.187, 4.408, 6.607], [7.48, 7.823, 8.041], [8.345, 6.904, 16.147], [4.714, 9.126, 6.479], [2.556, 3.998, 7.463], [9.111, 8.369, 16.009], [8.303, 0.444, 13.609], [3.2, 9.076, 13.967], [0.72, 9.468, 10.209], [6.7, 4.818, 6.984], [1.29, 4.928, 7.875], [8.973, 9.534, 13.103], [8.766, 9.714, 9.316], [5.846, 5.831, 23.683], [0.596, 8.585, 21.922], [4.334, 0.199, 19.138], [0.587, 5.857, 21.731], [1.388, 2.186, 18.675], [7.48, 4.699, 18.102], [7.836, 7.171, 17.705], [4.099, 8.587, 21.911], [4.098, 0.612, 21.726], [5.846, 0.581, 23.678], [5.77, 2.888, 16.403], [2.343, 5.832, 23.677], [9.348, 9.705, 22.22], [7.594, 1.868, 23.316], [2.208, 4.472, 19.896], [7.594, 7.117, 23.313], [0.554, 0.655, 19.588], [6.904, 2.238, 18.748], [9.242, 4.697, 20.135], [4.096, 1.87, 23.309], [4.094, 3.336, 21.92], [2.082, 8.46, 18.194], [5.8, 4.767, 20.118], [9.345, 8.27, 23.748], [0.377, 7.23, 17.899], [9.256, 8.686, 18.163], [5.843, 8.272, 23.735], [4.327, 6.568, 19.716], [4.095, 7.122, 23.304], [9.353, 9.884, 20.052], [5.843, 3.022, 23.744], [5.941, 10.22, 20.098], [0.591, 3.333, 21.92], [9.342, 5.828, 23.683], [7.601, 8.582, 21.922], [1.26, 5.751, 16.58], [9.341, 4.452, 22.213], [9.342, 3.02, 23.74], [4.049, 8.713, 18.644], [8.67, 2.483, 16.648], [7.522, 6.127, 19.616], [2.342, 4.453, 22.213], [5.183, 0.391, 17.384], [2.349, 8.272, 23.734], [5.569, 3.859, 18.142], [9.349, 0.58, 23.692], [6.982, 1.296, 16.652], [6.053, 7.411, 19.925], [2.343, 3.021, 23.74], [2.348, 9.704, 22.209], [7.601, 0.606, 21.735], [4.096, 5.857, 21.727], [9.264, 7.279, 19.792], [0.594, 1.868, 23.312], [2.35, 0.58, 23.677], [2.413, 4.147, 17.184], [8.468, 6.17, 12.807], [7.09, 6.593, 15.208], [7.716, 0.687, 19.68], [5.845, 4.453, 22.214], [7.592, 3.329, 21.92], [0.592, 7.119, 23.312], [7.921, 10.264, 17.884], [0.502, 9.832, 18.025], [7.593, 5.856, 21.731], [0.372, 5.998, 19.636], [4.7, 5.677, 18.007], [2.356, 10.182, 19.891], [0.591, 0.61, 21.731], [2.203, 7.141, 19.72], [5.852, 9.705, 22.209], [9.038, 3.451, 18.333], [2.617, 7.145, 16.819], [4.118, 10.213, 13.182], [2.528, 7.591, 10.936], [9.166, 3.792, 14.233], [9.633, 5.929, 15.784], [7.276, 0.447, 14.879], [10.205, 7.65, 13.848], [5.131, 8.074, 16.341], [9.395, 1.911, 19.6], [3.056, 9.638, 15.476], [3.6, 1.917, 15.104], [5.772, 5.857, 13.308], [6.747, 3.136, 10.678], [0.373, 0.318, 12.11], [2.307, 3.416, 11.442], [4.069, 4.9, 14.584], [4.09, 7.722, 13.779], [0.077, 4.72, 18.022]]}, "notes_on_the_results": {"known_limit": "Where our DFT code holds a lanthanide's 4f shell in the core, it uses pslibrary's PAW files with an added f projector. That projector was set by agreement with VASP, so a repeat in VASP isn't wholly independent. "}, "run_times": ["melt and quench of 2 cells with the learned potential PET-MAD, 64 runs (162 atoms): 2,136 to 4,537 s each on 4 vCPUs (AMD EPYC, Intel Xeon).", "r²SCAN relaxation in our DFT code, 128 runs (162 atoms): 134 to 1,223 s each on 16 vCPUs (AMD EPYC, Intel Xeon).", "HSE06 single point in our DFT code, 4 runs (162 atoms): 414 to 756 s each on 16 vCPUs (AMD EPYC, Intel Xeon)."]}